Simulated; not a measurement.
{"formula": "Cs2MgCd2Se4", "space_group": "C2/m", "property": "spin–orbit splittings at the band edges", "method": {"name": "r²SCAN with spin–orbit coupling", "program": "dft", "known_error": "In our tests on 11 semiconductors with no atom heavier than tellurium, r²SCAN's split-off energies were typically 5% under the measured ones (in Carrier and Wei, arXiv:cond-mat/0403409), while its gaps are usually too narrow, and its spin splittings have had only one test against measurement (Sakano et al., arXiv:1205.3005)."}, "notes": ["The bands, and so the gap, were made self-consistent with spin–orbit coupling, with no atom moved.", "The crystal has an inversion, which with time reversal keeps every level twofold, so no band's spins are split.", "The remaining notes are on the crystal's structure and ground state.", "The gap in r²SCAN+rVV10 is typically 20 to 30% too narrow, by our tests."], "structure": {"cell": {"a": 16.557, "b": 4.16, "c": 8.224, "beta": 106.61}, "sites": [["Cs", "4i", 0.1235, 0, 0.5436], ["Mg", "2a", 0, 0, 0], ["Cd", "4i", 0.3318, 0, 0.0206], ["Se", "4i", 0.2082, 0, 0.1874], ["Se", "4i", 0.4863, 0, 0.2114]], "relaxed_in": "r²SCAN+rVV10", "starting_structure": "a calculated one from the Alexandria database"}, "values": {"r²SCAN_gap_without_the_coupling_eV": 2.23, "r²SCAN_gap_with_the_coupling_eV": 2.15, "valence_top_at": "Γ", "conduction_bottom_at": "Γ", "valence_spin_splitting_meV": 0, "valence_spin_splitting_coefficient_α_eV_Å": 0, "conduction_spin_splitting_meV": 0, "conduction_spin_splitting_coefficient_α_eV_Å": 0}, "ground_state": {"method": "r²SCAN+rVV10", "program": "dft", "energy_above_hull_meV_per_atom": 47, "magnetic_order": "none"}, "notes_on_the_results": {"notes": ["Without the coupling, neither edge is a threefold level that lies clear of the other bands, so no split-off energy is given."]}, "run_times": {"this_property": ["r²SCAN single point, 2 runs (9 atoms): 17 s (36 k-points) and 23 s (160 k-points) on 4 vCPUs (Intel Xeon).", "r²SCAN single point with band energies, 2 runs (9 atoms, 36 k-points): 21 s (bands at 13 k-points) and 52 s (bands at 85 k-points) on 4 vCPUs (Intel Xeon).", "r²SCAN+SOC single point with band energies (9 atoms, 36 k-points, with a search for the band edges over many further k-points): 6 s on 16 vCPUs (AMD EPYC).", "Together these used 9.1 vCPU-minutes."]}}